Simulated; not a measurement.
{"material": "amorphous Sc₀.₆Ta₀.₄O₁.₉ on 4H-SiC", "family": "amorphous insulators on GaN and silicon carbide", "design": {"channel": "4H-SiC", "host": "Sc", "guest": "Ta", "share": 0.4, "nitrogen": 0}, "what": "one periodic stack of amorphous Sc₀.₆Ta₀.₄O₁.₉ and 4H-SiC(0001), with two interfaces", "formula": "Sc19Ta13C120H24O73Si120", "method": "Quenched from the melt with the learned potential PET-MAD, and partly relaxed in r²SCAN with the channel's inner planes held. The barriers use this stack's line-up, HSE06 edges for the channel, and dielectric-dependent PBE0 edges for the vibrating glass. The channel is two mirrored halves, whose backs are capped with hydrogen and face each other across a gap.", "check_against_measurements": {"summary": "Barriers for holes were compared with 18 photoemission values from three groups, mostly of simple oxides on GaN. A change of insulator within one group's values was 0.63 eV off, against 1.03 eV for predicting no change, but among the metal oxides alone it was hardly better than predicting no change. Barriers for electrons failed the same check (1.6 eV off, no better than no change), and oxynitrides, the interface's own dipole and the other properties are unchecked.", "properties": {"barrier for holes": {"bar": "missed, with an error in a change of 0.63 eV, where 0.5 was allowed and predicting no change gives 1.03", "least_change_taken_as_resolved": "0.65 eV"}}, "failed": {"barrier for electrons": "an error in a change of 1.63 eV, against a bar of 0.50 and 1.60 for predicting no change"}}, "known_limit": "Against 12 measured cases on GaN and SiC, ten of this method's conduction edges were within about 0.8 eV, as often high as low. MgO's was about 3 eV too low, and that of an oxide of Al and Ti 1.5 eV too high. So a change in the barrier for electrons between insulators was no better than predicting none.", "caveats": ["By our own rule, a cell is partly crystallised if its cations' strongest Bragg peak is over half a perfect crystal's. Glassy ones have 0.15 to 0.4 of it, and some lie between.", "The hybrid's gaps of these glasses can miss those of real films by about 2 eV either way. Silica's is 9.9 eV against a measured 8.9 (Afanas'ev and Stesmans, 2000), and MgO's barriers on GaN are 2.3 eV for holes and 0.1 for electrons, against a measured 1.2 and 2.8 (Supardan and colleagues, 2019)."], "quench_ps": 13.8, "partly_crystallised": false, "strongest_bragg_peak_of_the_cations": 0.222, "barriers_ev": {"electrons": 0.506, "holes": 2.132}, "r2scan_gap_at_one_k_point_ev": 2.33, "largest_force_left_ev_angstrom": 0.078, "structure_from_learned_potential": {"lattice_angstrom": [[9.228, 5.328, 0.0], [-9.228, 5.328, 0.0], [0.0, 0.0, 43.682]], "sites_fractional": [["Si", 0.0002, 0.5021, 0.626], ["Si", 0.1744, 0.8416, 0.6281], ["Si", 0.9997, 0.0035, 0.6299], ["Si", 0.1701, 0.34, 0.6279], ["Si", 0.3345, 0.6693, 0.6291], ["Si", 0.3359, 0.1712, 0.6269], ["Si", 0.5023, 0.5065, 0.6285], ["Si", 0.6681, 0.8388, 0.6276], ["Si", 0.5051, 0.0068, 0.6278], ["Si", 0.6686, 0.3355, 0.6251], ["Si", 0.8364, 0.6677, 0.6272], ["Si", 0.832, 0.169, 0.6268], ["C", 0.1686, 0.6711, 0.6138], ["C", 0.3382, 0.006, 0.6129], ["C", 0.1666, 0.1693, 0.6144], ["C", 0.3361, 0.5047, 0.613], ["C", 0.4999, 0.8367, 0.6138], ["C", 0.5014, 0.3385, 0.6133], ["C", 0.67, 0.6709, 0.6139], ["C", 0.8359, 0.0033, 0.6134], ["C", 0.6678, 0.1693, 0.6116], ["C", 0.8351, 0.5027, 0.6116], ["C", 0.0033, 0.838, 0.6149], ["C", 0.0014, 0.3353, 0.6132], ["Si", 0.1674, 0.6677, 0.5701], ["Si", 0.3344, 0.0009, 0.5698], ["Si", 0.1661, 0.1668, 0.5703], ["Si", 0.3339, 0.501, 0.57], ["Si", 0.4996, 0.8337, 0.5703], ["Si", 0.4998, 0.3343, 0.5698], ["Si", 0.6669, 0.6672, 0.5702], ["Si", 0.8341, 0.0005, 0.57], ["Si", 0.6665, 0.1666, 0.5691], ["Si", 0.8337, 0.5006, 0.5691], ["Si", 0.0006, 0.8344, 0.5705], ["Si", 0.0003, 0.3335, 0.5698], ["C", 0.1667, 0.5, 0.5554], ["C", 0.3333, 0.8333, 0.5554], ["C", 0.1667, 1.0, 0.5554], ["C", 0.3333, 0.3333, 0.5554], ["C", 0.5, 0.6667, 0.5554], ["C", 0.5, 0.1667, 0.5554], ["C", 0.6667, 0.5, 0.5554], ["C", 0.8333, 0.8333, 0.5554], ["C", 0.6667, 1.0, 0.5554], ["C", 0.8333, 0.3333, 0.5554], ["C", 0.0, 0.6667, 0.5554], ["C", 0.0, 0.1667, 0.5554], ["Si", 0.1667, 0.5, 0.5121], ["Si", 0.3333, 0.8333, 0.5121], ["Si", 0.1667, 1.0, 0.5121], ["Si", 0.3333, 0.3333, 0.5121], ["Si", 0.5, 0.6667, 0.5121], ["Si", 0.5, 0.1667, 0.5121], ["Si", 0.6667, 0.5, 0.5121], ["Si", 0.8333, 0.8333, 0.5121], ["Si", 0.6667, 1.0, 0.5121], ["Si", 0.8333, 0.3333, 0.5121], ["Si", 0.0, 0.6667, 0.5121], ["Si", 0.0, 0.1667, 0.5121], ["C", 0.1667, 0.6667, 0.4976], ["C", 0.3333, 0.0, 0.4976], ["C", 0.1667, 0.1667, 0.4976], ["C", 0.3333, 0.5, 0.4976], ["C", 0.5, 0.8333, 0.4976], ["C", 0.5, 0.3333, 0.4976], ["C", 0.6667, 0.6667, 0.4976], ["C", 0.8333, 0.0, 0.4976], ["C", 0.6667, 0.1667, 0.4976], ["C", 0.8333, 0.5, 0.4976], ["C", 0.0, 0.8333, 0.4976], ["C", 0.0, 0.3333, 0.4976], ["Si", 0.1667, 0.6667, 0.4544], ["Si", 0.3333, 0.0, 0.4544], ["Si", 0.1667, 0.1667, 0.4544], ["Si", 0.3333, 0.5, 0.4544], ["Si", 0.5, 0.8333, 0.4544], ["Si", 0.5, 0.3333, 0.4544], ["Si", 0.6667, 0.6667, 0.4544], ["Si", 0.8333, 0.0, 0.4544], ["Si", 0.6667, 0.1667, 0.4544], ["Si", 0.8333, 0.5, 0.4544], ["Si", 0.0, 0.8333, 0.4544], ["Si", 0.0, 0.3333, 0.4544], ["C", 1.0, 0.5, 0.4401], ["C", 0.1667, 0.8333, 0.4401], ["C", 0.0, 0.0, 0.4401], ["C", 0.1667, 0.3333, 0.4401], ["C", 0.3333, 0.6667, 0.4401], ["C", 0.3333, 0.1667, 0.4401], ["C", 0.5, 0.5, 0.4401], ["C", 0.6667, 0.8333, 0.4401], ["C", 0.5, 1.0, 0.4401], ["C", 0.6667, 0.3333, 0.4401], ["C", 0.8333, 0.6667, 0.4401], ["C", 0.8333, 0.1667, 0.4401], ["Si", 1.0, 0.5, 0.3968], ["Si", 0.1667, 0.8333, 0.3968], ["Si", 0.0, 0.0, 0.3968], ["Si", 0.1667, 0.3333, 0.3968], ["Si", 0.3333, 0.6667, 0.3968], ["Si", 0.3333, 0.1667, 0.3968], ["Si", 0.5, 0.5, 0.3968], ["Si", 0.6667, 0.8333, 0.3968], ["Si", 0.5, 1.0, 0.3968], ["Si", 0.6667, 0.3333, 0.3968], ["Si", 0.8333, 0.6667, 0.3968], ["Si", 0.8333, 0.1667, 0.3968], ["C", 0.1667, 0.6667, 0.3824], ["C", 0.3333, 0.0, 0.3824], ["C", 0.1667, 0.1667, 0.3824], ["C", 0.3333, 0.5, 0.3824], ["C", 0.5, 0.8333, 0.3824], ["C", 0.5, 0.3333, 0.3824], ["C", 0.6667, 0.6667, 0.3824], ["C", 0.8333, 0.0, 0.3824], ["C", 0.6667, 0.1667, 0.3824], ["C", 0.8333, 0.5, 0.3824], ["C", 0.0, 0.8333, 0.3824], ["C", 0.0, 0.3333, 0.3824], ["H", 0.1667, 0.6667, 0.3579], ["H", 0.3333, 0.0, 0.3579], ["H", 0.1667, 0.1667, 0.3579], ["H", 0.3333, 0.5, 0.3579], ["H", 0.5, 0.8333, 0.3579], ["H", 0.5, 0.3333, 0.3579], ["H", 0.6667, 0.6667, 0.3579], ["H", 0.8333, 0.0, 0.3579], ["H", 0.6667, 0.1667, 0.3579], ["H", 0.8333, 0.5, 0.3579], ["H", 0.0, 0.8333, 0.3579], ["H", 0.0, 0.3333, 0.3579], ["Si", 0.9975, 0.4963, 0.9993], ["Si", 0.1597, 0.8285, 0.9994], ["Si", 0.999, 0.9982, 0.9991], ["Si", 0.1633, 0.3311, 0.9993], ["Si", 0.3327, 0.6654, 0.9985], ["Si", 0.328, 0.168, 0.0012], ["Si", 0.4956, 0.501, 0.9977], ["Si", 0.6638, 0.8298, 0.9984], ["Si", 0.4945, 0.9974, 0.0005], ["Si", 0.6618, 0.3298, 0.0004], ["Si", 0.8306, 0.666, 0.9982], ["Si", 0.8304, 0.1654, 0.9994], ["C", 0.1649, 0.6639, 0.0132], ["C", 0.3279, 0.9983, 0.014], ["C", 0.1627, 0.1656, 0.0147], ["C", 0.3307, 0.4993, 0.0137], ["C", 0.4981, 0.8323, 0.0137], ["C", 0.4974, 0.335, 0.0139], ["C", 0.6634, 0.664, 0.0133], ["C", 0.8304, 0.9982, 0.0128], ["C", 0.6632, 0.1637, 0.0142], ["C", 0.8306, 0.498, 0.013], ["C", 0.9963, 0.8306, 0.0144], ["C", 0.9968, 0.3309, 0.0142], ["Si", 0.1664, 0.6659, 0.0571], ["Si", 0.332, 0.9995, 0.0575], ["Si", 0.1659, 0.1664, 0.0577], ["Si", 0.3332, 0.5001, 0.0571], ["Si", 0.4998, 0.833, 0.0572], ["Si", 0.4997, 0.3344, 0.0574], ["Si", 0.666, 0.6661, 0.0569], ["Si", 0.8327, 0.9995, 0.0569], ["Si", 0.6663, 0.1661, 0.0576], ["Si", 0.833, 0.5, 0.057], ["Si", 0.9993, 0.8328, 0.0573], ["Si", 0.9996, 0.333, 0.0574], ["C", 0.1667, 0.5, 0.0719], ["C", 0.3333, 0.8333, 0.0719], ["C", 0.1667, 1.0, 0.0719], ["C", 0.3333, 0.3333, 0.0719], ["C", 0.5, 0.6667, 0.0719], ["C", 0.5, 0.1667, 0.0719], ["C", 0.6667, 0.5, 0.0719], ["C", 0.8333, 0.8333, 0.0719], ["C", 0.6667, 1.0, 0.0719], ["C", 0.8333, 0.3333, 0.0719], ["C", 0.0, 0.6667, 0.0719], ["C", 0.0, 0.1667, 0.0719], ["Si", 0.1667, 0.5, 0.1153], ["Si", 0.3333, 0.8333, 0.1153], ["Si", 0.1667, 1.0, 0.1153], ["Si", 0.3333, 0.3333, 0.1153], ["Si", 0.5, 0.6667, 0.1153], ["Si", 0.5, 0.1667, 0.1153], ["Si", 0.6667, 0.5, 0.1153], ["Si", 0.8333, 0.8333, 0.1153], ["Si", 0.6667, 1.0, 0.1153], ["Si", 0.8333, 0.3333, 0.1153], ["Si", 0.0, 0.6667, 0.1153], ["Si", 0.0, 0.1667, 0.1153], ["C", 0.1667, 0.6667, 0.1297], ["C", 0.3333, 0.0, 0.1297], ["C", 0.1667, 0.1667, 0.1297], ["C", 0.3333, 0.5, 0.1297], ["C", 0.5, 0.8333, 0.1297], ["C", 0.5, 0.3333, 0.1297], ["C", 0.6667, 0.6667, 0.1297], ["C", 0.8333, 0.0, 0.1297], ["C", 0.6667, 0.1667, 0.1297], ["C", 0.8333, 0.5, 0.1297], ["C", 0.0, 0.8333, 0.1297], ["C", 0.0, 0.3333, 0.1297], ["Si", 0.1667, 0.6667, 0.1729], ["Si", 0.3333, 0.0, 0.1729], ["Si", 0.1667, 0.1667, 0.1729], ["Si", 0.3333, 0.5, 0.1729], ["Si", 0.5, 0.8333, 0.1729], ["Si", 0.5, 0.3333, 0.1729], ["Si", 0.6667, 0.6667, 0.1729], ["Si", 0.8333, 0.0, 0.1729], ["Si", 0.6667, 0.1667, 0.1729], ["Si", 0.8333, 0.5, 0.1729], ["Si", 0.0, 0.8333, 0.1729], ["Si", 0.0, 0.3333, 0.1729], ["C", 1.0, 0.5, 0.1872], ["C", 0.1667, 0.8333, 0.1872], ["C", 0.0, 0.0, 0.1872], ["C", 0.1667, 0.3333, 0.1872], ["C", 0.3333, 0.6667, 0.1872], ["C", 0.3333, 0.1667, 0.1872], ["C", 0.5, 0.5, 0.1872], ["C", 0.6667, 0.8333, 0.1872], ["C", 0.5, 1.0, 0.1872], ["C", 0.6667, 0.3333, 0.1872], ["C", 0.8333, 0.6667, 0.1872], ["C", 0.8333, 0.1667, 0.1872], ["Si", 1.0, 0.5, 0.2306], ["Si", 0.1667, 0.8333, 0.2306], ["Si", 0.0, 0.0, 0.2306], ["Si", 0.1667, 0.3333, 0.2306], ["Si", 0.3333, 0.6667, 0.2306], ["Si", 0.3333, 0.1667, 0.2306], ["Si", 0.5, 0.5, 0.2306], ["Si", 0.6667, 0.8333, 0.2306], ["Si", 0.5, 1.0, 0.2306], ["Si", 0.6667, 0.3333, 0.2306], ["Si", 0.8333, 0.6667, 0.2306], ["Si", 0.8333, 0.1667, 0.2306], ["C", 0.1667, 0.6667, 0.245], ["C", 0.3333, 0.0, 0.245], ["C", 0.1667, 0.1667, 0.245], ["C", 0.3333, 0.5, 0.245], ["C", 0.5, 0.8333, 0.245], ["C", 0.5, 0.3333, 0.245], ["C", 0.6667, 0.6667, 0.245], ["C", 0.8333, 0.0, 0.245], ["C", 0.6667, 0.1667, 0.245], ["C", 0.8333, 0.5, 0.245], ["C", 0.0, 0.8333, 0.245], ["C", 0.0, 0.3333, 0.245], ["H", 0.1667, 0.6667, 0.2695], ["H", 0.3333, 0.0, 0.2695], ["H", 0.1667, 0.1667, 0.2695], ["H", 0.3333, 0.5, 0.2695], ["H", 0.5, 0.8333, 0.2695], ["H", 0.5, 0.3333, 0.2695], ["H", 0.6667, 0.6667, 0.2695], ["H", 0.8333, 0.0, 0.2695], ["H", 0.6667, 0.1667, 0.2695], ["H", 0.8333, 0.5, 0.2695], ["H", 0.0, 0.8333, 0.2695], ["H", 0.0, 0.3333, 0.2695], ["O", 0.9958, 0.0028, 0.6684], ["O", 0.4887, 0.3124, 0.9109], ["O", 0.5512, 0.1126, 0.9027], ["Ta", 0.9486, 0.9663, 0.712], ["O", 0.9069, 0.9973, 0.8445], ["O", 0.4873, 0.9239, 0.8002], ["Sc", 0.9715, 0.3665, 0.8193], ["O", 0.667, 0.4464, 0.8492], ["O", 0.2593, 0.6674, 0.7334], ["Ta", 0.5141, 0.6838, 0.9297], ["O", 0.095, 0.4695, 0.7755], ["Ta", 0.2833, 0.0197, 0.6972], ["O", 0.1535, 0.0429, 0.8021], ["O", 0.9917, 0.4796, 0.9613], ["Sc", 0.3249, 0.9785, 0.8125], ["O", 0.5785, 0.8935, 0.7201], ["O", 0.4105, 0.0011, 0.7221], ["O", 0.1795, 0.3551, 0.6653], ["O", 0.8601, 0.0903, 0.7153], ["Sc", 0.582, 0.7151, 0.6997], ["O", 0.6658, 0.8468, 0.6645], ["O", 0.1528, 0.3796, 0.723], ["O", 0.8304, 0.1782, 0.9614], ["O", 0.0744, 0.351, 0.9079], ["O", 0.0548, 0.5514, 0.8424], ["O", 0.768, 0.2591, 0.8434], ["Sc", 0.6925, 0.4768, 0.8953], ["O", 0.4892, 0.1379, 0.8454], ["Sc", 0.4189, 0.8614, 0.7544], ["O", 0.8913, 0.6825, 0.8936], ["O", 0.4819, 0.818, 0.9113], ["O", 0.0847, 0.3193, 0.8481], ["O", 0.9339, 0.1747, 0.7926], ["O", 0.5003, 0.5135, 0.6662], ["O", 0.3101, 0.1942, 0.7203], ["O", 0.8074, 0.3807, 0.9077], ["Sc", 0.7684, 0.6555, 0.8052], ["O", 0.162, 0.3257, 0.9624], ["Sc", 0.7454, 0.4317, 0.7565], ["Sc", 0.1947, 0.5156, 0.8749], ["O", 0.0055, 0.9927, 0.9622], ["O", 0.6808, 0.3412, 0.6624], ["O", 0.9912, 0.4973, 0.6637], ["O", 0.3461, 0.677, 0.9606], ["O", 0.2167, 0.1963, 0.8912], ["O", 0.6813, 0.4859, 0.7172], ["O", 0.6547, 0.7263, 0.8345], ["Ta", 0.618, 0.2998, 0.8179], ["O", 0.521, 0.0275, 0.6655], ["O", 0.3373, 0.1755, 0.6648], ["Sc", 0.3283, 0.0987, 0.8792], ["O", 0.7862, 0.7954, 0.7167], ["O", 0.8939, 0.6181, 0.7752], ["O", 0.4434, 0.1763, 0.79], ["Sc", 0.3005, 0.8072, 0.9308], ["O", 0.3245, 0.6599, 0.6665], ["Sc", 0.1551, 0.5346, 0.6938], ["Ta", 0.8112, 0.4879, 0.6897], ["O", 0.4391, 0.6794, 0.7809], ["O", 0.8273, 0.8515, 0.7851], ["O", 0.649, 0.8111, 0.9611], ["Ta", 0.8169, 0.7988, 0.8712], ["O", 0.84, 0.6476, 0.665], ["O", 0.1489, 0.8141, 0.9618], ["O", 0.8248, 0.1363, 0.897], ["Ta", 0.919, 0.3296, 0.9318], ["O", 0.3587, 0.5227, 0.9066], ["O", 0.6412, 0.3045, 0.9628], ["O", 0.2364, 0.8428, 0.7753], ["O", 0.6215, 0.4508, 0.79], ["O", 0.2206, 0.9175, 0.853], ["Ta", 0.5107, 0.7787, 0.8232], ["O", 0.8116, 0.1617, 0.6637], ["O", 0.8363, 0.6734, 0.961], ["O", 0.295, 0.9962, 0.9184], ["Sc", 0.2974, 0.3373, 0.9297], ["O", 0.2038, 0.8708, 0.6651], ["Ta", 0.4797, 0.1625, 0.9391], ["Sc", 0.3346, 0.3628, 0.6938], ["O", 0.101, 0.9138, 0.7169], ["O", 0.764, 0.3118, 0.7898], ["Sc", 0.9874, 0.8347, 0.9373], ["Sc", 0.978, 0.2409, 0.7483], ["Ta", 0.6743, 0.0774, 0.6971], ["O", 0.4816, 0.5055, 0.9596], ["O", 0.3369, 0.1843, 0.963], ["Sc", 0.0821, 0.6532, 0.7599], ["O", 0.7246, 0.2462, 0.7187], ["O", 0.9362, 0.9404, 0.899], ["O", 0.3522, 0.6571, 0.8438], ["O", 0.4251, 0.539, 0.7242], ["Sc", 0.0231, 0.1617, 0.88], ["Ta", 0.9648, 0.019, 0.8027], ["Sc", 0.2759, 0.1749, 0.7667], ["O", 0.2799, 0.3547, 0.7769], ["Sc", 0.065, 0.7142, 0.8646], ["O", 0.0436, 0.0868, 0.7502], ["Ta", 0.2939, 0.516, 0.758], ["Ta", 0.6729, 0.1115, 0.8725], ["O", 0.4782, 0.0024, 0.9626], ["O", 0.6524, 0.6756, 0.8984], ["O", 0.961, 0.528, 0.7206], ["O", 0.6084, 0.9354, 0.8531], ["O", 0.1707, 0.6726, 0.8981], ["O", 0.9129, 0.7523, 0.8391]]}, "structure_after_r2scan": {"lattice_angstrom": [[9.228, 5.328, 0.0], [-9.228, 5.328, 0.0], [0.0, 0.0, 43.682]], "sites_fractional": [["Si", 0.0022, 0.502, 0.6269], ["Si", 0.1751, 0.8388, 0.6277], ["Si", 0.002, 0.0001, 0.6298], ["Si", 0.1719, 0.3376, 0.6289], ["Si", 0.3353, 0.6675, 0.6287], ["Si", 0.3374, 0.1683, 0.6264], ["Si", 0.5043, 0.5043, 0.6279], ["Si", 0.6677, 0.8369, 0.6284], ["Si", 0.5036, 0.0041, 0.6275], ["Si", 0.671, 0.3339, 0.6258], ["Si", 0.8373, 0.6682, 0.6264], ["Si", 0.8309, 0.1652, 0.6278], ["C", 0.1693, 0.6689, 0.6136], ["C", 0.3381, 0.0037, 0.6124], ["C", 0.1681, 0.168, 0.6146], ["C", 0.3368, 0.5022, 0.6133], ["C", 0.501, 0.8354, 0.6138], ["C", 0.5036, 0.3365, 0.6134], ["C", 0.6705, 0.6705, 0.6138], ["C", 0.8366, 0.001, 0.6141], ["C", 0.6683, 0.1677, 0.6121], ["C", 0.8364, 0.5019, 0.6121], ["C", 0.0046, 0.8359, 0.6142], ["C", 0.0019, 0.3335, 0.6146], ["Si", 0.1672, 0.6671, 0.5701], ["Si", 0.3344, 0.0005, 0.5695], ["Si", 0.1663, 0.1667, 0.5704], ["Si", 0.3339, 0.5003, 0.5701], ["Si", 0.4999, 0.8335, 0.5702], ["Si", 0.5004, 0.3339, 0.5698], ["Si", 0.667, 0.6674, 0.5701], ["Si", 0.8341, 1.0, 0.5704], ["Si", 0.6666, 0.1664, 0.5694], ["Si", 0.834, 0.5003, 0.5693], ["Si", 0.0008, 0.834, 0.5702], ["Si", 0.0004, 0.333, 0.5704], ["C", 0.1667, 0.5, 0.5554], ["C", 0.3333, 0.8333, 0.5554], ["C", 0.1667, 1.0, 0.5554], ["C", 0.3333, 0.3333, 0.5554], ["C", 0.5, 0.6667, 0.5554], ["C", 0.5, 0.1667, 0.5554], ["C", 0.6667, 0.5, 0.5554], ["C", 0.8333, 0.8333, 0.5554], ["C", 0.6667, 1.0, 0.5554], ["C", 0.8333, 0.3333, 0.5554], ["C", 0.0, 0.6667, 0.5554], ["C", 0.0, 0.1667, 0.5554], ["Si", 0.1667, 0.5, 0.5121], ["Si", 0.3333, 0.8333, 0.5121], ["Si", 0.1667, 1.0, 0.5121], ["Si", 0.3333, 0.3333, 0.5121], ["Si", 0.5, 0.6667, 0.5121], ["Si", 0.5, 0.1667, 0.5121], ["Si", 0.6667, 0.5, 0.5121], ["Si", 0.8333, 0.8333, 0.5121], ["Si", 0.6667, 1.0, 0.5121], ["Si", 0.8333, 0.3333, 0.5121], ["Si", 0.0, 0.6667, 0.5121], ["Si", 0.0, 0.1667, 0.5121], ["C", 0.1667, 0.6667, 0.4976], ["C", 0.3333, 0.0, 0.4976], ["C", 0.1667, 0.1667, 0.4976], ["C", 0.3333, 0.5, 0.4976], ["C", 0.5, 0.8333, 0.4976], ["C", 0.5, 0.3333, 0.4976], ["C", 0.6667, 0.6667, 0.4976], ["C", 0.8333, 0.0, 0.4976], ["C", 0.6667, 0.1667, 0.4976], ["C", 0.8333, 0.5, 0.4976], ["C", 0.0, 0.8333, 0.4976], ["C", 0.0, 0.3333, 0.4976], ["Si", 0.1667, 0.6667, 0.4544], ["Si", 0.3333, 0.0, 0.4544], ["Si", 0.1667, 0.1667, 0.4544], ["Si", 0.3333, 0.5, 0.4544], ["Si", 0.5, 0.8333, 0.4544], ["Si", 0.5, 0.3333, 0.4544], ["Si", 0.6667, 0.6667, 0.4544], ["Si", 0.8333, 0.0, 0.4544], ["Si", 0.6667, 0.1667, 0.4544], ["Si", 0.8333, 0.5, 0.4544], ["Si", 0.0, 0.8333, 0.4544], ["Si", 0.0, 0.3333, 0.4544], ["C", 1.0, 0.5, 0.4401], ["C", 0.1667, 0.8333, 0.4401], ["C", 0.0, 0.0, 0.4401], ["C", 0.1667, 0.3333, 0.4401], ["C", 0.3333, 0.6667, 0.4401], ["C", 0.3333, 0.1667, 0.4401], ["C", 0.5, 0.5, 0.4401], ["C", 0.6667, 0.8333, 0.4401], ["C", 0.5, 1.0, 0.4401], ["C", 0.6667, 0.3333, 0.4401], ["C", 0.8333, 0.6667, 0.4401], ["C", 0.8333, 0.1667, 0.4401], ["Si", 1.0, 0.5, 0.3968], ["Si", 0.1667, 0.8333, 0.3968], ["Si", 0.0, 0.0, 0.3968], ["Si", 0.1667, 0.3333, 0.3968], ["Si", 0.3333, 0.6667, 0.3968], ["Si", 0.3333, 0.1667, 0.3968], ["Si", 0.5, 0.5, 0.3968], ["Si", 0.6667, 0.8333, 0.3968], ["Si", 0.5, 1.0, 0.3968], ["Si", 0.6667, 0.3333, 0.3968], ["Si", 0.8333, 0.6667, 0.3968], ["Si", 0.8333, 0.1667, 0.3968], ["C", 0.1667, 0.6667, 0.3824], ["C", 0.3333, 0.0, 0.3824], ["C", 0.1667, 0.1667, 0.3824], ["C", 0.3333, 0.5, 0.3824], ["C", 0.5, 0.8333, 0.3824], ["C", 0.5, 0.3333, 0.3824], ["C", 0.6667, 0.6667, 0.3824], ["C", 0.8333, 0.0, 0.3824], ["C", 0.6667, 0.1667, 0.3824], ["C", 0.8333, 0.5, 0.3824], ["C", 0.0, 0.8333, 0.3824], ["C", 0.0, 0.3333, 0.3824], ["H", 0.1667, 0.6667, 0.3579], ["H", 0.3333, 0.0, 0.3579], ["H", 0.1667, 0.1667, 0.3579], ["H", 0.3333, 0.5, 0.3579], ["H", 0.5, 0.8333, 0.3579], ["H", 0.5, 0.3333, 0.3579], ["H", 0.6667, 0.6667, 0.3579], ["H", 0.8333, 0.0, 0.3579], ["H", 0.6667, 0.1667, 0.3579], ["H", 0.8333, 0.5, 0.3579], ["H", 0.0, 0.8333, 0.3579], ["H", 0.0, 0.3333, 0.3579], ["Si", 0.9971, 0.495, 0.9995], ["Si", 0.1594, 0.8279, 0.9997], ["Si", 0.9987, 0.9974, 0.9994], ["Si", 0.1637, 0.3301, 0.9995], ["Si", 0.3321, 0.6646, 0.9989], ["Si", 0.3285, 0.1667, 0.0013], ["Si", 0.4953, 0.5, 0.9982], ["Si", 0.6632, 0.8289, 0.9988], ["Si", 0.4944, 0.9967, 0.0008], ["Si", 0.6615, 0.3289, 0.0008], ["Si", 0.8303, 0.6653, 0.9986], ["Si", 0.8305, 0.1648, 0.9995], ["C", 0.1643, 0.6631, 0.0132], ["C", 0.3278, 0.9974, 0.0142], ["C", 0.1631, 0.1646, 0.0147], ["C", 0.3305, 0.4986, 0.0138], ["C", 0.4979, 0.8318, 0.0138], ["C", 0.4974, 0.3341, 0.0141], ["C", 0.6634, 0.6634, 0.0135], ["C", 0.8302, 0.9976, 0.0128], ["C", 0.6633, 0.1631, 0.0144], ["C", 0.8305, 0.4972, 0.013], ["C", 0.9962, 0.8301, 0.0146], ["C", 0.9971, 0.3302, 0.0142], ["Si", 0.1662, 0.6656, 0.0571], ["Si", 0.3317, 0.9993, 0.0576], ["Si", 0.1659, 0.1661, 0.0577], ["Si", 0.333, 0.4999, 0.0571], ["Si", 0.4998, 0.8329, 0.0573], ["Si", 0.4996, 0.3343, 0.0575], ["Si", 0.666, 0.6658, 0.057], ["Si", 0.8326, 0.9994, 0.0569], ["Si", 0.6663, 0.1658, 0.0576], ["Si", 0.8329, 0.4997, 0.0571], ["Si", 0.9993, 0.8327, 0.0574], ["Si", 0.9996, 0.3327, 0.0574], ["C", 0.1667, 0.5, 0.0719], ["C", 0.3333, 0.8333, 0.0719], ["C", 0.1667, 1.0, 0.0719], ["C", 0.3333, 0.3333, 0.0719], ["C", 0.5, 0.6667, 0.0719], ["C", 0.5, 0.1667, 0.0719], ["C", 0.6667, 0.5, 0.0719], ["C", 0.8333, 0.8333, 0.0719], ["C", 0.6667, 1.0, 0.0719], ["C", 0.8333, 0.3333, 0.0719], ["C", 0.0, 0.6667, 0.0719], ["C", 0.0, 0.1667, 0.0719], ["Si", 0.1667, 0.5, 0.1153], ["Si", 0.3333, 0.8333, 0.1153], ["Si", 0.1667, 1.0, 0.1153], ["Si", 0.3333, 0.3333, 0.1153], ["Si", 0.5, 0.6667, 0.1153], ["Si", 0.5, 0.1667, 0.1153], ["Si", 0.6667, 0.5, 0.1153], ["Si", 0.8333, 0.8333, 0.1153], ["Si", 0.6667, 1.0, 0.1153], ["Si", 0.8333, 0.3333, 0.1153], ["Si", 0.0, 0.6667, 0.1153], ["Si", 0.0, 0.1667, 0.1153], ["C", 0.1667, 0.6667, 0.1297], ["C", 0.3333, 0.0, 0.1297], ["C", 0.1667, 0.1667, 0.1297], ["C", 0.3333, 0.5, 0.1297], ["C", 0.5, 0.8333, 0.1297], ["C", 0.5, 0.3333, 0.1297], ["C", 0.6667, 0.6667, 0.1297], ["C", 0.8333, 0.0, 0.1297], ["C", 0.6667, 0.1667, 0.1297], ["C", 0.8333, 0.5, 0.1297], ["C", 0.0, 0.8333, 0.1297], ["C", 0.0, 0.3333, 0.1297], ["Si", 0.1667, 0.6667, 0.1729], ["Si", 0.3333, 0.0, 0.1729], ["Si", 0.1667, 0.1667, 0.1729], ["Si", 0.3333, 0.5, 0.1729], ["Si", 0.5, 0.8333, 0.1729], ["Si", 0.5, 0.3333, 0.1729], ["Si", 0.6667, 0.6667, 0.1729], ["Si", 0.8333, 0.0, 0.1729], ["Si", 0.6667, 0.1667, 0.1729], ["Si", 0.8333, 0.5, 0.1729], ["Si", 0.0, 0.8333, 0.1729], ["Si", 0.0, 0.3333, 0.1729], ["C", 1.0, 0.5, 0.1872], ["C", 0.1667, 0.8333, 0.1872], ["C", 0.0, 0.0, 0.1872], ["C", 0.1667, 0.3333, 0.1872], ["C", 0.3333, 0.6667, 0.1872], ["C", 0.3333, 0.1667, 0.1872], ["C", 0.5, 0.5, 0.1872], ["C", 0.6667, 0.8333, 0.1872], ["C", 0.5, 1.0, 0.1872], ["C", 0.6667, 0.3333, 0.1872], ["C", 0.8333, 0.6667, 0.1872], ["C", 0.8333, 0.1667, 0.1872], ["Si", 1.0, 0.5, 0.2306], ["Si", 0.1667, 0.8333, 0.2306], ["Si", 0.0, 0.0, 0.2306], ["Si", 0.1667, 0.3333, 0.2306], ["Si", 0.3333, 0.6667, 0.2306], ["Si", 0.3333, 0.1667, 0.2306], ["Si", 0.5, 0.5, 0.2306], ["Si", 0.6667, 0.8333, 0.2306], ["Si", 0.5, 1.0, 0.2306], ["Si", 0.6667, 0.3333, 0.2306], ["Si", 0.8333, 0.6667, 0.2306], ["Si", 0.8333, 0.1667, 0.2306], ["C", 0.1667, 0.6667, 0.245], ["C", 0.3333, 0.0, 0.245], ["C", 0.1667, 0.1667, 0.245], ["C", 0.3333, 0.5, 0.245], ["C", 0.5, 0.8333, 0.245], ["C", 0.5, 0.3333, 0.245], ["C", 0.6667, 0.6667, 0.245], ["C", 0.8333, 0.0, 0.245], ["C", 0.6667, 0.1667, 0.245], ["C", 0.8333, 0.5, 0.245], ["C", 0.0, 0.8333, 0.245], ["C", 0.0, 0.3333, 0.245], ["H", 0.1667, 0.6667, 0.2695], ["H", 0.3333, 0.0, 0.2695], ["H", 0.1667, 0.1667, 0.2695], ["H", 0.3333, 0.5, 0.2695], ["H", 0.5, 0.8333, 0.2695], ["H", 0.5, 0.3333, 0.2695], ["H", 0.6667, 0.6667, 0.2695], ["H", 0.8333, 0.0, 0.2695], ["H", 0.6667, 0.1667, 0.2695], ["H", 0.8333, 0.5, 0.2695], ["H", 0.0, 0.8333, 0.2695], ["H", 0.0, 0.3333, 0.2695], ["O", 0.0042, 0.9915, 0.6679], ["O", 0.4878, 0.3109, 0.911], ["O", 0.555, 0.112, 0.9029], ["Ta", 0.9593, 0.9445, 0.7112], ["O", 0.9093, 0.0011, 0.8436], ["O", 0.493, 0.9201, 0.7999], ["Sc", 0.977, 0.371, 0.8185], ["O", 0.667, 0.4405, 0.8503], ["O", 0.2559, 0.6639, 0.7325], ["Ta", 0.5121, 0.6824, 0.9303], ["O", 0.1168, 0.503, 0.7807], ["Ta", 0.3059, 0.0137, 0.6959], ["O", 0.1523, 0.0433, 0.8015], ["O", 0.9916, 0.4773, 0.9614], ["Sc", 0.3333, 0.9789, 0.8124], ["O", 0.5757, 0.8586, 0.7211], ["O", 0.4387, 0.9978, 0.7209], ["O", 0.187, 0.3513, 0.6669], ["O", 0.8491, 0.0435, 0.711], ["Sc", 0.5888, 0.6928, 0.7], ["O", 0.6604, 0.8412, 0.6659], ["O", 0.119, 0.3712, 0.7273], ["O", 0.8304, 0.1776, 0.9615], ["O", 0.0715, 0.3509, 0.9078], ["O", 0.0487, 0.5462, 0.8446], ["O", 0.7701, 0.2542, 0.8419], ["Sc", 0.6912, 0.4782, 0.8961], ["O", 0.4974, 0.1364, 0.8458], ["Sc", 0.4253, 0.8495, 0.7547], ["O", 0.8914, 0.6853, 0.894], ["O", 0.4804, 0.8171, 0.912], ["O", 0.0881, 0.3205, 0.8476], ["O", 0.9391, 0.1802, 0.7893], ["O", 0.5087, 0.5086, 0.6658], ["O", 0.3249, 0.1837, 0.72], ["O", 0.8063, 0.3856, 0.9087], ["Sc", 0.7732, 0.663, 0.8053], ["O", 0.1635, 0.3241, 0.9626], ["Sc", 0.7572, 0.4487, 0.7569], ["Sc", 0.1933, 0.5156, 0.8753], ["O", 0.0051, 0.9913, 0.9625], ["O", 0.6891, 0.3407, 0.6635], ["O", 0.9964, 0.5031, 0.6651], ["O", 0.3442, 0.6752, 0.961], ["O", 0.214, 0.1933, 0.8918], ["O", 0.6685, 0.4635, 0.7161], ["O", 0.6538, 0.7209, 0.8357], ["Ta", 0.6247, 0.3031, 0.8178], ["O", 0.5086, 0.0172, 0.6657], ["O", 0.3435, 0.17, 0.6645], ["Sc", 0.3283, 0.0989, 0.879], ["O", 0.7986, 0.7696, 0.7172], ["O", 0.9037, 0.6346, 0.7758], ["O", 0.4472, 0.1796, 0.7912], ["Sc", 0.2989, 0.8065, 0.9314], ["O", 0.3265, 0.657, 0.6658], ["Sc", 0.1669, 0.5278, 0.6935], ["Ta", 0.8147, 0.4986, 0.6888], ["O", 0.4369, 0.6695, 0.7804], ["O", 0.8198, 0.8567, 0.786], ["O", 0.6474, 0.8096, 0.9615], ["Ta", 0.8155, 0.7992, 0.8715], ["O", 0.8397, 0.6562, 0.6646], ["O", 0.1483, 0.8148, 0.962], ["O", 0.8215, 0.139, 0.8962], ["Ta", 0.916, 0.3281, 0.9318], ["O", 0.3563, 0.5203, 0.9076], ["O", 0.6407, 0.3031, 0.9631], ["O", 0.2486, 0.8519, 0.7743], ["O", 0.6297, 0.4579, 0.7907], ["O", 0.2252, 0.9181, 0.8524], ["Ta", 0.5099, 0.7702, 0.8224], ["O", 0.802, 0.1499, 0.6645], ["O", 0.837, 0.6733, 0.9614], ["O", 0.2967, 0.9964, 0.9179], ["Sc", 0.2988, 0.3341, 0.9303], ["O", 0.2054, 0.8636, 0.6647], ["Ta", 0.4824, 0.1614, 0.939], ["Sc", 0.3495, 0.3508, 0.6925], ["O", 0.1257, 0.9072, 0.717], ["O", 0.7751, 0.3258, 0.7894], ["Sc", 0.9854, 0.8343, 0.9374], ["Sc", 0.9347, 0.2037, 0.7426], ["Ta", 0.6632, 0.0394, 0.6971], ["O", 0.482, 0.5042, 0.96], ["O", 0.3382, 0.1813, 0.9631], ["Sc", 0.0896, 0.666, 0.7588], ["O", 0.738, 0.1932, 0.7246], ["O", 0.9321, 0.9427, 0.899], ["O", 0.3516, 0.6564, 0.8439], ["O", 0.4023, 0.5232, 0.721], ["Sc", 0.0215, 0.1628, 0.8797], ["Ta", 0.9658, 0.0247, 0.8018], ["Sc", 0.2759, 0.1671, 0.7658], ["O", 0.2825, 0.349, 0.776], ["Sc", 0.0654, 0.7151, 0.8649], ["O", 0.0406, 0.0719, 0.7477], ["Ta", 0.2763, 0.5028, 0.7587], ["Ta", 0.6677, 0.1059, 0.871], ["O", 0.4776, 0.0013, 0.9629], ["O", 0.6525, 0.6756, 0.8995], ["O", 0.9421, 0.5238, 0.7228], ["O", 0.6069, 0.9272, 0.8531], ["O", 0.1701, 0.6731, 0.8986], ["O", 0.9144, 0.7541, 0.8397]]}, "definitions": "The barrier for holes is the channel's valence edge less the insulator's, and that for electrons is the insulator's conduction edge less the channel's. By our own rule, the glass's valence edge passes over one filled level for every 20 anions, which in oxides usually puts it 0.2 to 0.7 eV under the highest, and with nitrogen can put it further. Its conduction edge passes over up to as many empty levels that are spread over fewer than ten atoms.", "run_times": ["r²SCAN and HSE06 on the channel's crystal (8 atoms): 8 s on 16 vCPUs (Intel Xeon).", "melt, quench and vibrations of the glass with PET-MAD, 6 runs (104 atoms): 848 to 2,731 s each on 4 vCPUs (AMD EPYC, Intel Xeon).", "r²SCAN relaxation of the glass in the DFT code, 6 runs (104 atoms): 116 to 658 s each on 16 vCPUs (AMD EPYC, Intel Xeon).", "levels of the glass in the DFT code, once with HSE06 and twice with dielectric-dependent PBE0, 6 runs (104 atoms): 251 to 586 s each on 16 vCPUs (AMD EPYC, Intel Xeon).", "melt and quench of the insulator on the channel with PET-MAD, 10 runs (273 atoms): 531 to 1,534 s each on 16 vCPUs (AMD EPYC, Intel Xeon).", "r²SCAN relaxation of the stack in the DFT code, 10 runs (369 atoms): 210 to 668 s each on 16 vCPUs (Intel Xeon)."]}